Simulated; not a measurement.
{"formula": "Ag2HgSiTe4", "space_group": "I-42m", "property": "refractive index and optical absorption", "method": {"name": "r²SCAN+rVV10 by independent particles, moved to HSE06's gap, without excitons, local fields, phonons or spin–orbit coupling", "program": "dft", "known_error": "In our tests on 54 crystals with direct gaps over 1.2 eV, it missed the refractive index measured below the gap by 3% on average, while Abbe numbers were about a quarter too high, and absorption near the edge was often only half the measured."}, "notes": ["The onsets share the error of HSE06's gap. In our tests on 80 compounds of Cu or Ag, HSE06 missed the measured gap by 0.35 eV on average, and was usually too narrow.", "The remaining notes are on the crystal's structure and ground state.", "r²SCAN+rVV10 puts Cu's and Ag's filled d levels too high, so such a compound's gap is typically 0.6 to 1.1 eV too narrow, and can close.", "With spin–orbit coupling a gap in r²SCAN+rVV10 is usually too narrow, so it needn't be nearer the real one than the gap without."], "caution": "Some of these results are doubtful; see the notes after them.", "values": {"refractive_index_at_long_wavelengths": 3.29, "electronic_permittivity": 10.8, "refractive_index_at_589_nm": 3.49, "refractive_index_at_589_nm_by_polarisation": {"across c": 3.3, "along c": 3.84}, "birefringence_at_long_wavelengths": 0.062, "birefringence_at_589_nm": 0.544, "abbe_number": null, "onset_of_direct_absorption_at_1_per_μm_eV": 0.72, "onset_above_band_gap_eV": 0.04, "onset_of_direct_absorption_at_10_per_μm_eV": 1.67, "direct_absorption_at_589_nm_per_μm": 21, "efficiency_of_an_ideal_solar_cell_0.5_μm_thick_by_direct_absorption_percent": 21.4}, "structure": {"cell": {"a": 6.281, "c": 12.567}, "sites": [["Ag", "4d", 0, 0.5, 0.25], ["Hg", "2a", 0, 0, 0], ["Si", "2b", 0, 0, 0.5], ["Te", "8i", 0.227, 0.227, 0.3779]], "relaxed_in": "r²SCAN+rVV10", "starting_structure": "a calculated one, made by putting other elements into a structure from the Materials Project or the Crystallography Open Database and relaxing it with the learned potential PET-OMat"}, "ground_state": {"method": "r²SCAN+rVV10", "program": "dft", "energy_above_hull_meV_per_atom": 15, "magnetic_order": "none"}, "notes_on_the_results": {"notes": ["Every transition is moved up by 0.45 eV, which makes the least direct gap 0.68 eV, as in HSE06. That is also its band gap.", "The transition across r²SCAN+rVV10's least direct gap, at Γ, is allowed: its Kane energy 2|p|²/m is 3.7 eV, as a mean over polarisations (5.6 across c and 0.00 along c). That is summed over the 2 transitions within about 0.03 eV of the lowest.", "Some polarisation reaches 1 per μm at 0.70 eV, and at 0.86 eV all of them do, a spread of 0.16 eV. By axis, it is first reached at 0.70 eV across c and 0.86 eV along c.", "Up to 8 eV, the mean ε₂, smoothed, has peaks of 7.6 at 2.4 eV, 11 at 4.0 eV, 11 at 4.7 eV and 8.9 at 5.8 eV.", "Light of 589 nm lies above the direct gap, so the index there is the real part of a complex one, which we haven't tested and which can change fast with the wavelength. The mean index doesn't rise from 656 nm to 486, where it is 3.67 and 3.11, so it has no Abbe number.", "Sunlight (AM1.5G) offers 61.1 mA/cm² above the band gap of 0.68 eV, of which a film 500 nm thick on a mirror, with no reflection at its front, absorbs 57.9. With only the radiative loss of a perfect absorber with that gap, a film's efficiency would be 21.4%. That is as uncertain as the absorption near the edge.", "The shift exceeds the gap that it corrects, so the strength of the absorption near the edge is uncertain. If p, d or f levels of Hg and Te form a band edge, spin–orbit coupling mixes them, which can shrink the spread between polarisations.", "Spin–orbit coupling, which is left out, narrows the least direct gap by 0.24 eV, and may move the onsets by as much. A solar cell's efficiency could be far from this one.", "Spin–orbit coupling may invert these bands, which would make this spectrum's edge false."]}, "run_times": {"this_property": ["HSE06 single point with band energies, 2 runs (8 atoms, 75 k-points): 62 s (bands at 2 k-points) and 65 s (bands at 3 k-points) on 16 vCPUs.", "HSE06 single point (8 atoms, 75 k-points): 40 s on 16 vCPUs (Intel Xeon).", "r²SCAN+rVV10 single point with independent-particle optics, 2 runs (8 atoms, 147 k-points): 52 s (1 k-point for the optics, 12 empty bands) and 1.7 min (44 empty bands) on 4 vCPUs.", "Together these used 55 vCPU-minutes."]}}